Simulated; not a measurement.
{"step": "Al(CH3)2ClF* + RuF4* → Ru(CH3)F4* + Al(CH3)ClF*", "face": "RuAl(110)", "about": "Part of a network of reactions for the thermal atomic layer deposition of RuAl on itself. The slab was cut from the crystal at rev-vdW-DF2's lattice (a = 2.993 Å), and is 6.3 Å thick, with its lowest 50% of atoms held and Al and Ru outermost. In rev-vdW-DF2 its surface energy is 42% above that of the lowest face that was tried, (100), at chemical potentials midway between those of the film's equilibria with its two neighbouring solids. In rev-vdW-DF2's tests of this slab with Cl, CO and an adatom, a finer k-mesh than the energies' moved an energy of adsorption by up to 0.007 eV (0.4%), a wider cell (where the site was the same) by 0.01 eV (0.6%), and more held layers by 0.05 eV (2.7%), where the percentages are of those energies' mean size. The clean slab has no moment in rev-vdW-DF2, but r²SCAN+rVV10 has a magnetic state that is 1 meV an atom lower, which isn't used.", "method": "Plane-wave PAW DFT in our DFT code. rev-vdW-DF2 made the structures and vibrations, from starts that learned potentials proposed, and r²SCAN+rVV10, optB88-vdW and RPBE are single points on those structures. optB88-vdW is close kin to rev-vdW-DF2, so their agreement shows little, and RPBE has no dispersion, so it binds large fragments too weakly. A star marks what is adsorbed. Each fragment is alone in its cell on a clean face, where a film that grows is crowded and rough. Energies are electronic, with no zero-point energy unless they say so. The slab is Al56Ru56, with its lowest 56 atoms held, in a cell of 1.77 nm² by 25 Å, with a dipole correction. Its k-mesh is 2×2 shifted for structures and 3×3 shifted for energies, which are extrapolated from a Gaussian smearing of 0.2 eV. Each energy had a search for lower electronic states. rev-vdW-DF2's also tested for a magnet, and the other methods have spin only where it found one. Wavenumbers are with the slab held still, so by the reduced mass the stretch of a bond to one of its atoms is too low, by up to about half where that atom is much the lighter. Reactants and products are each at their lowest found, and apart, from runs that aren't among those timed here. Atoms count as bonded within 1.22 times the sum of their covalent radii plus 0.1 Å, and hollows of different stacking aren't told apart.", "search": "The learned potential PET-MAD began 36 scans and 80 guesses with the bonds half made, and refined the lowest, which it also tried at 24 other places. Another learned potential climbed from 32 copies of the lowest tops. DFT tried 3 of the lowest paths, and a lower one may exist. Moves between sites and conformers are taken to be faster than the step. One calculator jumped between all these structures, which is the likely cause of any warning on its trajectory's energy.", "known_errors": ["Against 15 barriers of small molecules on Ru, Rh, Ir and NiAl, derived from measurements (three are those of functionals that match molecular beams, one of them RPBE), the mean absolute error was 0.41 eV (46% of the mean size) in rev-vdW-DF2, 0.50 (55%) in r²SCAN+rVV10, 0.35 (39%) in optB88-vdW and 0.16 (18%) in RPBE. On average rev-vdW-DF2 put the 7 from the gas 0.56 eV (77%) too low, the 5 splittings on the surface 0.29 eV (31%) too low and the 3 recombinations 0.28 eV (22%) too high. In rev-vdW-DF2, 29 differences between them of over 0.2 eV (0.87 on average) were 58% off, and 86% had the right sign. So rev-vdW-DF2 missed our pass mark (0.2 eV and 25%, with differences under 50% off and 85% right in sign). RPBE met it. Trends between faces are barely tested. No measured case had a halogen, a precursor or a large ligand, or was on Mo or a silicide.", "In all 26 whole reactions that were checked against tabulated enthalpies (of metal halides, carbonyls and RuO₄), all four methods put the way from the gaseous precursor to the film too far uphill, by a mean 1.6 to 1.9 eV a molecule (47% to 57% of the mean size). Their spread doesn't show this error, and how it's shared among the steps is unknown.", "A random 162 steps were searched again on PET-MAD alone, about three times as hard and from another seed. In rev-vdW-DF2 its top was over 0.1 eV lower (about 14% of a typical barrier) in 24, and that much higher in 11. Only 10 of the lower ones were converged saddles that lead to the products, and those were at most 0.5 eV lower.", "As a test of the program alone, VASP made r²SCAN+rVV10 single points on the same structures for 1099 steps of smaller fragments without spin. Its barriers differed from our DFT code's by a mean 0.004 eV (0.6% of their mean size), and by at most 0.03."], "outcome": "On the lowest proposed path DFT couldn't converge this step's saddle, so the barrier is only an estimate, which may be too high or too low. The top is no stationary point: DFT relaxed it with its reacting coordinates held where PET-MAD's path was highest, and with springs on any other bond within the adsorbate that was about to part. Its distances from the slab were held too, as a first relaxation slid away from that point or was otherwise unsound. ", "reaction_energy_eV": {"rev-vdW-DF2": -0.13, "r²SCAN+rVV10": -0.17, "optB88-vdW": -0.26, "RPBE": -0.4, "range": "0.27 eV, 112% of their mean size (0.13 eV without RPBE)", "signs": "agree"}, "in_rev-vdW-DF2": {"apart": {"Al(CH3)2ClF*": "Al to 2 Al and 1 Ru; C to 2 Ru; H to 1 Ru; Cl to 1 Al and 2 Ru; F to 1 Al", "RuF4*": "Ru to 4 Al and 1 Ru; F to 1 Al (×4)", "Al(CH3)ClF*": "Al to 1 Al and 2 Ru; Cl to 1 Ru; F to 1 Al", "Ru(CH3)F4*": "Ru to 2 Al and 1 Ru; F to 1 Al (×4)"}, "at_the_top": {"bonds_to_the_slab_Å": {"Al1–Al(s)": [3.04], "Al1–Ru(s)": [3.09], "C2–Ru(s)": [2.42], "Cl10–Ru(s)": [2.46], "F11–Al(s)": [1.95], "Ru12–Ru(s)": [2.27, 2.6], "Ru12–Al(s)": [2.84, 2.85], "F13–Al(s)": [1.81], "F15–Al(s)": [1.81], "F16–Ru(s)": [2.08]}, "own_bonds_Å": {"Al1–C2": 2.23, "Al1–C6": 1.95, "Al1–Cl10": 2.24, "Al1–F11": 1.79, "Ru12–F13": 2.08, "Ru12–F14": 1.92, "Ru12–F15": 2.08, "Ru12–F16": 2.18}, "bader_charge_e": -2.38, "bader_charges_e": {"Al1": 2.32, "C2": -0.66, "C6": -0.71, "Cl10": -0.72, "F11": -0.96, "Ru12": 1.01, "F13": -0.8, "F14": -0.58, "F15": -0.8, "F16": -0.62}, "work_function_eV": {"clean": 4.91, "with_it": 5.48}, "d_band_centre_of_the_bonded_atoms_when_clean_eV": -0.83, "largest_move_of_a_slab_atom_Å": 0.27, "wavenumbers_cm-1": "125i 61 69 71 80 92 98 105 114 119 126 144 147 155 164 169 204 208 217 224 237 276 319 359 361 364 401 425 430 443 520 553 633 638 677 680 1119 1193 1345 1370 1403 1406 2807 2909 2940 2997 3016 3016"}}, "notes": ["Whatever has over nine atoms other than H is in a wider cell than the rest. Each energy is taken against its own cell's clean slab.", "Past the top further bonds part, to give Ru(CH3)F4* + Al(CH3)F* + Cl*, so the path doesn't end at the equation's products, and any backward rate follows only from detailed balance."], "notes_on_the_results": {"doubts": ["RuF4* has a moment, but r²SCAN+rVV10 would make the whole slab a magnet. So that method ran without spin, and its energy includes rev-vdW-DF2's change with spin, of -0.00 eV."]}, "run_times": ["a search for a fragment's poses with the learned potential PET-MAD (123 atoms): 592 s on 16 vCPUs (AMD EPYC).", "a search for a step's saddles with the learned potential PET-MAD (128 atoms): 4,974 s on 16 vCPUs (AMD EPYC).", "rev-vdW-DF2 search for a saddle and its ends in our DFT code, with the learned potential PET-MAD choosing the steps, 3 runs (128 atoms): 6,616 to 17,889 s each on 16 vCPUs (Intel Xeon).", "rev-vdW-DF2 relaxation of a slab in our DFT code (112 atoms): 59 s on 16 vCPUs (Intel Xeon).", "rev-vdW-DF2 single point on a slab in our DFT code, with a search for lower electronic states, 3 runs (112 to 128 atoms): 43 to 1,091 s each on 16 vCPUs (AMD EPYC, Intel Xeon).", "r²SCAN+rVV10 single point on a slab in our DFT code, with a search for lower electronic states, 2 runs (112 to 128 atoms): 177 to 250 s each on 16 vCPUs (AMD EPYC).", "optB88-vdW single point on a slab in our DFT code, with a search for lower electronic states, 2 runs (112 to 128 atoms): 83 to 302 s each on 16 vCPUs (AMD EPYC, Intel Xeon).", "RPBE single point on a slab in our DFT code, with a search for lower electronic states, 2 runs (112 to 128 atoms): 69 to 75 s each on 16 vCPUs (AMD EPYC).", "searches for saddles and their ends with a learned potential, and not DFT (128 atoms): 43 s on one shared H100.", "rev-vdW-DF2 relaxation of a held top in our DFT code, with the learned potential PET-MAD choosing the steps (128 atoms): 237 s on 16 vCPUs (Intel Xeon).", "rev-vdW-DF2 force constants of an adsorbate by finite differences in our DFT code, 3 runs (128 atoms): 757 to 1,052 s each on 16 vCPUs (AMD EPYC)."]}